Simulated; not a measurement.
{"formula": "C7H11ClN2O2S", "space_group": "P-1", "property": "spin–orbit splittings at the band edges", "method": {"name": "r²SCAN with spin–orbit coupling", "program": "dft", "known_error": "In our tests on 11 semiconductors with no atom heavier than tellurium, r²SCAN's split-off energies were typically 5% under the measured ones (in Carrier and Wei, arXiv:cond-mat/0403409), while its gaps are usually too narrow, and its spin splittings have had only one test against measurement (Sakano et al., arXiv:1205.3005)."}, "notes": ["The bands, and so the gap, were made self-consistent with spin–orbit coupling, with no atom moved.", "The crystal has an inversion, which with time reversal keeps every level twofold, so no band's spins are split.", "Coordinates of k are in the reciprocal axes of the conventional cell.", "The remaining notes are on the crystal's structure and ground state.", "In a crystal of molecules, the gap in r²SCAN+rVV10 was typically 35 to 45% narrower than by G₀W₀ in our tests."], "values": {"r²SCAN_gap_without_the_coupling_eV": 3.49, "r²SCAN_gap_with_the_coupling_eV": 3.49, "valence_top_at": "zone-boundary point k = (0, 0, 0.5)", "conduction_bottom_at": "near k = (−0.25, 0.25, 0.33)", "valence_spin_splitting_meV": 0, "valence_spin_splitting_coefficient_α_eV_Å": 0, "conduction_spin_splitting_meV": 0, "conduction_spin_splitting_coefficient_α_eV_Å": 0}, "structure": {"cell": {"a": 6.583, "b": 8.412, "c": 8.685, "alpha": 80.32, "beta": 86.1, "gamma": 83.79}, "sites": [["C", "2i", 0.067, 0.2976, 0.4458], ["C", "2i", 0.0952, 0.8655, 0.3459], ["C", "2i", 0.1947, 0.4972, 0.1881], ["C", "2i", 0.213, 0.8187, 0.6005], ["C", "2i", 0.2385, 0.0273, 0.1258], ["C", "2i", 0.2397, 0.8914, 0.4442], ["C", "2i", 0.3231, 0.7558, 0.8577], ["H", "2i", 0.0348, 0.547, 0.1848], ["H", "2i", 0.1668, 0.2497, 0.6758], ["H", "2i", 0.1757, 0.7921, 0.913], ["H", "2i", 0.2, 0.0661, 0.0048], ["H", "2i", 0.224, 0.4036, 0.1144], ["H", "2i", 0.2297, 0.1324, 0.1851], ["H", "2i", 0.2981, 0.5907, 0.1509], ["H", "2i", 0.3361, 0.6263, 0.853], ["H", "2i", 0.3673, 0.9607, 0.4037], ["H", "2i", 0.389, 0.9586, 0.1344], ["H", "2i", 0.4474, 0.7864, 0.9197], ["O", "2i", 0.0843, 0.9233, 0.1957], ["O", "2i", 0.3427, 0.8457, 0.7006], ["N", "2i", 0.0581, 0.2271, 0.5978], ["N", "2i", 0.0634, 0.7261, 0.6544], ["S", "2i", 0.2612, 0.4219, 0.3872], ["Cl", "2i", 0.362, 0.3088, 0.8024]], "relaxed_in": "r²SCAN+rVV10", "starting_structure": "a measured one from the Crystallography Open Database"}, "ground_state": {"method": "r²SCAN+rVV10", "program": "dft", "energy_above_hull_meV_per_atom": 233, "magnetic_order": "none"}, "notes_on_the_results": {"notes": ["Without the coupling, neither edge is a threefold level that lies clear of the other bands, so no split-off energy is given."]}, "run_times": {"this_property": ["r²SCAN single point, 2 runs (48 atoms): 7 s (24 k-points) and 16 s (90 k-points) on 16 vCPUs (AMD EPYC).", "r²SCAN single point with band energies, 2 runs (48 atoms, 24 k-points): 9 s (bands at 22 k-points) and 19 s (bands at 86 k-points) on 16 vCPUs (AMD EPYC).", "r²SCAN+SOC single point with band energies (48 atoms, 24 k-points, with a search for the band edges over many further k-points): 22 s on 16 vCPUs (AMD EPYC).", "Together these used 19 vCPU-minutes."]}}